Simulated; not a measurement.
{"subject": "Diffusion of the O interstitial, at charge 0, along the (120) twin boundary of HfO2 (monoclinic)", "series": ["Interstitials diffusing along the (120) twin boundary of HfO2 (monoclinic), in which the moving element or its charge changes", "Diffusion of the O interstitial, at charge 0, along grain boundaries of HfO2 (monoclinic), in which the boundary changes"], "method": "Plane-wave PAW r²SCAN, at a cutoff of 540 eV, with no spin–orbit coupling, zero-point energy, tunnelling or entropy. The periodic cell has 312 sites and one defect, 10.6 Å from its images. Its size is fixed, as are the atoms at its second boundary, 16.2 Å away on one side and 13.8 Å on the other side. The perfect crystal's cell has 240 sites, and meshes that are about as dense. A learned potential proposed the defect's forms and the hops between them, some of several atoms at once, within about 4.5 Å of the boundary. An optimiser of ours then relaxed on r²SCAN's forces the forms that might be lowest, and the forms and saddles of the lowest routes, aiming at 0.03 eV/Å, on 2 k-points and with a Gaussian smearing of 0.01 eV. Those runs had no spin. Hops in which atoms pass from site to site in a ring round the cell were left out. Each relaxed hop was traced from end to end, in steps that move no atom by more than about 0.7 Å, so a short one may have no points but its ends and its top. No frequencies were calculated. Each energy is a single point on 2 k-points, with a search for lower electronic states, extrapolated from a smearing of 0.01 eV. In the hybrids that search is the program's lighter one. The other methods are such single points on r²SCAN's deciding structures, on 2 k-points, scaled to their own volume of HfO2: HSE06 (510 eV, lengths × 1), DD-PBE0 (510 eV, lengths × 1.001) and PBEsol (510 eV, lengths × 0.9974). Lengths, charges and moments are r²SCAN's. DD-PBE0 is a dielectric-dependent hybrid, whose share of exact exchange, 0.22, is one over r²SCAN's electronic permittivity of the host. Levels are means over the k-points, counted from the perfect crystal's valence edge. One with little share near the defect is the host's. A route is a chain of hops that carries the defect on without end, at least partly along the named direction, and its migration barrier is its highest point over that defect's lowest form. Of the host's atoms only O was sent from site to site, so forms and routes with antisites weren't sought, though any that turned up count. They could raise or lower the barrier. The clean boundary has the crystal's composition, and a strongly bound defect may mean that a real one doesn't. Each migration barrier counts from the lowest state in its own cell, so where the boundary binds the mover it can have a higher one than the crystal and still carry more.", "known_errors": "In random cases with a gap, a second search, twice as hard and on another potential, changed the easiest direction's value by 0.14 eV on average (10% of the mean value), and by over 0.1 eV in 2 of 12, and the other direction's by 0.05 eV on average (3% of the mean value), and by over 0.1 eV in 1 of 10. In tests, mostly of metals' grain boundaries, a new search in a cell of about twice the area changed the easiest direction's value by 0.15 eV on average (8% of the mean value), and by over 0.1 eV in 7 of 12, and the other direction's by 0.13 eV on average (6% of the mean value), and by over 0.1 eV in 3 of 11. One ordered boundary or interface at 0 K isn't a real one, which is more disordered and has many routes.", "lab_check": "This sort missed its lab check, of migration barriers in oxides. The mean error of r²SCAN was 2.69 eV for 6 measured activation energies, none in HfO₂ (75% of their size, with all of ours too low). Differences between movers in one oxide were off by 2.33 eV, or 166% of their measured size. A measured one can include the cost of forming the defect, which a migration barrier doesn't.", "clean_boundary": {"method": "r²SCAN", "crystal": "monoclinic", "disorientation_deg": 54.37, "energy_J_m2": 1.531, "excess_volume_A": 0.02, "work_of_separation_J_m2": 1.97, "roomiest_hole_radius_A": 2.23, "roomiest_hole_radius_in_the_bulk_A": 2.03, "repeat_in_coincidence_cells": 1, "found_by": "A search of 2,452 trials on interatomic potentials, ranked by the learned PET-MAD, varied the grains' slide, the boundary's number of atoms and its repeat, at the crystal's composition. r²SCAN relaxed the lowest candidates, and this is the lowest of those that ended soundly, or the simplest that ties with it."}, "gap_of_the_perfect_crystal_eV": {"r²SCAN": 4.59, "HSE06": 5.68, "DD-PBE0": 6.15, "PBEsol": 4.0}, "in_the_perfect_crystal": [{"defect": "the O interstitial", "searched": {"PET-MAD": {"starts": 114, "forms": 6, "paths": 346}, "r²SCAN": {"forms": 5, "paths": 2, "further_tops_looked_at": 11}}, "forms": [{"form": "A", "O_atom_farthest_off_a_site": {"neighbours_A": {"O": [1.48]}, "next_atom_beyond_those_A": 2.18, "Voronoi_volume_A3": 10.8, "from_the_nearest_O_site_A": 0.8, "Bader_charge_e": -0.72}, "host_atoms_well_off_their_sites": 1, "levels": {"r²SCAN": {"highest_filled": {"eV": 0.13, "share_near_the_defect": 0.55}, "lowest_empty": {"eV": 4.66, "share_near_the_defect": 0.69}}, "HSE06": {"highest_filled": {"eV": 0.09, "share_near_the_defect": 0.39}, "lowest_empty": {"eV": 5.87, "share_near_the_defect": 0.05}}}, "over_the_lowest_form_eV": {"r²SCAN": 0.0}}, {"form": "B", "O_atom_farthest_off_a_site": {"neighbours_A": {"O": [1.44]}, "next_atom_beyond_those_A": 2.08, "Voronoi_volume_A3": 10.1, "from_the_nearest_O_site_A": 1.05, "Bader_charge_e": -0.65}, "host_atoms_well_off_their_sites": 1, "levels": {"r²SCAN": {"highest_filled": {"eV": -0.04, "share_near_the_defect": 0.06}, "lowest_empty": {"eV": 4.68, "share_near_the_defect": 0.04}}}, "over_the_lowest_form_eV": {"r²SCAN": 0.78}}, {"form": "C", "O_atom_farthest_off_a_site": {"neighbours_A": {"O": [1.42]}, "next_atom_beyond_those_A": 2.13, "Voronoi_volume_A3": 10.0, "from_the_nearest_O_site_A": 0.82, "Bader_charge_e": -0.71}, "host_atoms_well_off_their_sites": 1, "levels": {"r²SCAN": {"highest_filled": {"eV": -0.07, "share_near_the_defect": 0.1}, "lowest_empty": {"eV": 4.66, "share_near_the_defect": 0.07}}}, "over_the_lowest_form_eV": {"r²SCAN": 0.94}}, {"form": "D", "O_atom_farthest_off_a_site": {"neighbours_A": {"O": [1.47]}, "next_atom_beyond_those_A": 2.08, "Voronoi_volume_A3": 10.0, "from_the_nearest_O_site_A": 0.83, "Bader_charge_e": -0.76}, "host_atoms_well_off_their_sites": 1, "levels": {"r²SCAN": {"highest_filled": {"eV": -0.0, "share_near_the_defect": 0.23}, "lowest_empty": {"eV": 4.51, "share_near_the_defect": 0.79}}}, "over_the_lowest_form_eV": {"r²SCAN": 0.96}}], "main_hops": [{"hop": 1, "between_forms": ["A", "A"], "atoms_that_move_A": [["O", 1.93]], "O_at_the_top": {"neighbours_A": {"O": [1.78, 1.9], "Hf": [2.04]}, "next_atom_beyond_those_A": 2.38, "Voronoi_volume_A3": 10.7, "Bader_charge_e": -0.7}, "levels": {"r²SCAN": {"highest_filled": {"eV": 0.09, "share_near_the_defect": 0.51}, "lowest_empty": {"eV": 2.7, "share_near_the_defect": 0.94}}, "HSE06": {"highest_filled": {"eV": 0.2, "share_near_the_defect": 0.63}, "lowest_empty": {"eV": 3.94, "share_near_the_defect": 0.94}}}, "top_over_its_two_ends_eV": {"r²SCAN": [0.9, 0.9]}, "top_over_the_lowest_form_eV": {"r²SCAN": 0.9}}], "lowest_route_in_any_direction": {"hops_in_a_repeat": 2, "repeat_A": 5.29, "highest_hop": 1, "migration_barrier_eV": {"r²SCAN": 0.9, "HSE06": 1.25, "DD-PBE0": 1.2, "PBEsol": 0.76}}}], "at_the_boundary": [{"defect": "the O interstitial", "searched": {"PET-MAD": {"starts": 312, "forms": 101, "paths": 472}, "r²SCAN": {"forms": 19, "paths": 4, "further_tops_looked_at": 8}}, "forms": [{"form": "A", "O_atom_farthest_off_a_site": {"height_A": 1.77, "neighbours_A": {"O": [1.48]}, "next_atom_beyond_those_A": 2.18, "Voronoi_volume_A3": 11.8, "from_the_nearest_O_site_A": 1.16, "Bader_charge_e": -0.7}, "host_atoms_well_off_their_sites": 1, "levels": {"r²SCAN": {"highest_filled": {"eV": 0.01, "share_near_the_defect": 0.06}, "lowest_empty": {"eV": 4.39, "share_near_the_defect": 0.52}}, "HSE06": {"highest_filled": {"eV": 0.01, "share_near_the_defect": 0.04}, "lowest_empty": {"eV": 5.57, "share_near_the_defect": 0.25}}}, "over_the_lowest_form_eV": {"r²SCAN": 0.0}}, {"form": "B", "O_atom_farthest_off_a_site": {"height_A": 2.38, "neighbours_A": {"O": [1.46]}, "next_atom_beyond_those_A": 2.11, "Voronoi_volume_A3": 10.6, "from_the_nearest_O_site_A": 0.96, "Bader_charge_e": -0.69}, "host_atoms_well_off_their_sites": 1, "levels": {"r²SCAN": {"highest_filled": {"eV": -0.05, "share_near_the_defect": 0.22}, "lowest_empty": {"eV": 4.48, "share_near_the_defect": 0.14}}, "HSE06": {"highest_filled": {"eV": -0.06, "share_near_the_defect": 0.21}, "lowest_empty": {"eV": 5.6, "share_near_the_defect": 0.09}}}, "over_the_lowest_form_eV": {"r²SCAN": 0.05}}, {"form": "C", "O_atom_farthest_off_a_site": {"height_A": 1.87, "neighbours_A": {"O": [1.48]}, "next_atom_beyond_those_A": 2.18, "Voronoi_volume_A3": 11.8, "from_the_nearest_O_site_A": 1.17, "Bader_charge_e": -0.7}, "host_atoms_well_off_their_sites": 1, "levels": {"r²SCAN": {"highest_filled": {"eV": -0.03, "share_near_the_defect": 0.1}, "lowest_empty": {"eV": 4.37, "share_near_the_defect": 0.56}}}, "over_the_lowest_form_eV": {"r²SCAN": 0.07}}, {"form": "D", "O_atom_farthest_off_a_site": {"height_A": 0.7, "neighbours_A": {"Hf": [2.04, 2.14, 2.15]}, "next_atom_beyond_those_A": 2.46, "Voronoi_volume_A3": 12.3, "from_the_nearest_O_site_A": 1.46, "Bader_charge_e": -1.35}, "host_atoms_well_off_their_sites": 4, "levels": {"r²SCAN": {"highest_filled": {"eV": 0.15, "share_near_the_defect": 0.69}, "lowest_empty": {"eV": 4.4, "share_near_the_defect": 0.35}}}, "over_the_lowest_form_eV": {"r²SCAN": 0.09}}, {"form": "E", "O_atom_farthest_off_a_site": {"height_A": 2.46, "neighbours_A": {"O": [1.46]}, "next_atom_beyond_those_A": 2.11, "Voronoi_volume_A3": 10.6, "from_the_nearest_O_site_A": 0.99, "Bader_charge_e": -0.69}, "host_atoms_well_off_their_sites": 1, "levels": {"r²SCAN": {"highest_filled": {"eV": -0.09, "share_near_the_defect": 0.07}, "lowest_empty": {"eV": 4.48, "share_near_the_defect": 0.14}}}, "over_the_lowest_form_eV": {"r²SCAN": 0.11}}, {"form": "F", "O_atom_farthest_off_a_site": {"height_A": 0.29, "neighbours_A": {"O": [1.46]}, "next_atom_beyond_those_A": 2.11, "Voronoi_volume_A3": 11.3, "from_the_nearest_O_site_A": 1.24, "Bader_charge_e": -0.68}, "host_atoms_well_off_their_sites": 1, "levels": {"r²SCAN": {"highest_filled": {"eV": -0.0, "share_near_the_defect": 0.08}, "lowest_empty": {"eV": 4.39, "share_near_the_defect": 0.64}}}, "over_the_lowest_form_eV": {"r²SCAN": 0.25}}, {"form": "G", "O_atom_farthest_off_a_site": {"height_A": 1.91, "neighbours_A": {"O": [1.5]}, "next_atom_beyond_those_A": 2.2, "Voronoi_volume_A3": 12.1, "from_the_nearest_O_site_A": 0.96, "Bader_charge_e": -0.73}, "host_atoms_well_off_their_sites": 1, "levels": {"r²SCAN": {"highest_filled": {"eV": -0.07, "share_near_the_defect": 0.05}, "lowest_empty": {"eV": 4.18, "share_near_the_defect": 0.79}}}, "over_the_lowest_form_eV": {"r²SCAN": 0.29}}, {"form": "H", "O_atom_farthest_off_a_site": {"height_A": 2.13, "neighbours_A": {"O": [1.47]}, "next_atom_beyond_those_A": 2.17, "Voronoi_volume_A3": 9.8, "from_the_nearest_O_site_A": 0.83, "Bader_charge_e": -0.75}, "host_atoms_well_off_their_sites": 1, "levels": {"r²SCAN": {"highest_filled": {"eV": -0.05, "share_near_the_defect": 0.02}, "lowest_empty": {"eV": 4.43, "share_near_the_defect": 0.65}}}, "over_the_lowest_form_eV": {"r²SCAN": 0.39}}], "main_hops": [], "lowest_route_along_[001]": "None was finished.", "lowest_route_along_the_normal_to_[001]": "None was finished."}], "no_result": "These searches give no migration barrier along the boundary.", "run_times": ["search for forms and paths on the learned potential PET-MAD (313 atoms): 6,855 s on 16 vCPUs (Intel Xeon).", "r²SCAN relaxations of forms, paths and saddles in the DFT code, 15 runs (313 atoms): 45 to 1,278 s each on one H100.", "search for forms and paths on the learned potential PET-MAD, 19 runs (241 to 313 atoms): 4 to 18,479 s each on 8 vCPUs (AMD EPYC, AMD EPYC 9755, Intel Xeon).", "force constants on the learned potential PET-MAD, from which DFT's optimiser starts, 4 runs (313 atoms): 145 to 294 s each on 8 vCPUs (AMD EPYC, AMD EPYC 9755, Intel Xeon).", "r²SCAN single point, with a search for lower electronic states, in the DFT code, 15 runs (240 to 313 atoms): 25 to 50 s each on one H100.", "HSE06 stresses of the perfect crystal, for its lattice, in the DFT code (12 atoms): 42 s on 16 vCPUs (AMD EPYC).", "HSE06 single point, with a search for lower electronic states, in the DFT code, 5 runs (241 to 313 atoms): 81 to 146 s each on one H100.", "r²SCAN electronic permittivity of the perfect crystal (12 atoms): 29 s on 16 vCPUs (AMD EPYC).", "DD-PBE0 stresses of the perfect crystal, for its lattice, in the DFT code (12 atoms): 34 s on 16 vCPUs (AMD EPYC).", "DD-PBE0 single point, with a search for lower electronic states, in the DFT code, 5 runs (241 to 313 atoms): 100 to 191 s each on one H100.", "PBEsol stresses of the perfect crystal, for its lattice, in the DFT code (12 atoms): 10 s on 16 vCPUs (AMD EPYC).", "PBEsol single point, with a search for lower electronic states, in the DFT code, 5 runs (241 to 313 atoms): 16 to 28 s each on one H100.", "r²SCAN band edges of the perfect crystal (12 atoms): 5 s on 16 vCPUs (AMD EPYC).", "HSE06 band edges of the perfect crystal (12 atoms): 14 s on 16 vCPUs (AMD EPYC).", "DD-PBE0 band edges of the perfect crystal (12 atoms): 16 s on 16 vCPUs (AMD EPYC).", "PBEsol band edges of the perfect crystal (12 atoms): 4 s on 16 vCPUs (AMD EPYC).", "r²SCAN relaxations of forms, paths and saddles in the DFT code, 19 runs (241 atoms): 250 to 14,543 s each on 16 vCPUs (AMD EPYC, AMD EPYC 9755, Intel Xeon, Intel Xeon 6975P-C, Intel Xeon Platinum 8488C).", "HSE06 single point, with a search for lower electronic states, in the DFT code (240 atoms): 86 s on one H200.", "DD-PBE0 single point, with a search for lower electronic states, in the DFT code (240 atoms): 99 s on one H200.", "PBEsol single point, with a search for lower electronic states, in the DFT code (240 atoms): 21 s on one H200."]}